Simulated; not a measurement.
{"formula": "BaFeAtO6", "space_group": "P312", "property": "relaxed structure and formation energy", "method": {"name": "r²SCAN+U (U = 2.5 eV on Fe)", "program": "our DFT code", "known_error": "On oxides and halides with a U in our tests, it missed measured formation enthalpies by 0.03 eV per atom and volumes by 1% on average."}, "notes": ["DFT took every step of the relaxation. No distortion of lower symmetry was looked for, except any that an order of spins or orbitals brings, so the crystal may be unstable against one.", "The values with spin–orbit coupling rest on a further run, with no atom moved and the spins started along c. All the others leave it out. In our tests on six compounds, our DFT code and VASP differed by 0.01 eV per atom on average in the coupling's effect on the formation energy.", "The hull is built from a list of measured and predicted phases of these elements, in the same method. Most of those were relaxed by a learned potential and then loosely by DFT, which in a few left the potential's cell as it was.", "The energies of the metals with a U, and of O₂, F₂ and Cl₂, each have a shift that is fitted to measured formation enthalpies.", "Our list of phases has no other structure of this formula, so none was compared.", "Nearly all the compounds of At from which the hull is built are copies of like elements' compounds, so a missing competing phase is likelier than usual.", "Spin–orbit coupling, left out unless a result names it, is strong in At. In our r²SCAN tests it raised four astatides' formation energies by 0.2 eV per At atom, lowered KAtF₄'s by as much, and narrowed the astatides' gaps by up to 0.9 eV.", "Astatine has no stable isotope, so this crystal is radioactive.", "Its gap is called direct or indirect in the zone of the magnetic cell, which is twice as large as the crystal's primitive cell and folds its bands.", "In our tests on oxides, the gap in r²SCAN with a U missed measured ones by 0.5 eV on average, and was about as often too wide as too narrow.", "r²SCAN+U can choose the wrong magnetic order, or give one to a crystal that really has none."], "values": {"formation_energy_eV_per_atom": -1.414, "energy_above_hull_meV_per_atom": 38, "band_gap_eV": 1.0, "gap_is_direct": false, "least_direct_gap_eV": 1.03, "density_g_per_cm3": 5.75, "volume_Å3_per_atom": 16.02, "magnetic_order": "antiferromagnetic", "kind_of_order_is_decided_in_this_method": true, "net_moment_μB_per_formula_unit": 0.0, "formation_energy_with_spin_orbit_eV_per_atom": -1.331, "band_gap_with_spin_orbit_eV": 1.03, "dimensions_of_bonding": 3, "is_polar": false, "nearest_neighbours_Å": {"At–O": 2.0, "Fe–O": 2.03, "Ba–O": 2.71}, "neighbours": {"Ba": "6 O at 2.71 Å [BaO₆ octahedron, angles 83 to 98°]", "Fe": "6 O at 2.03 Å [FeO₆ octahedron, angles 79 to 99°]", "At": "6 O at 2.00 Å", "O": "1 At at 2.00 Å, 1 Fe at 2.03 Å (At–O–Fe 100°) and 1 Ba at 2.71 Å"}, "lowest_mixture_of_other_formulas": [{"formula": "BaAt2O6", "space_group": "C2/c", "share_of_atoms": 0.375, "formation_energy_eV_per_atom": -1.2, "structure_is_by_analogy": true}, {"formula": "Fe2O3", "space_group": "R-3c", "share_of_atoms": 0.278, "formation_energy_eV_per_atom": -1.703, "structure_is_from": "the Materials Project"}, {"formula": "Ba5At2O12", "space_group": "Pnma", "share_of_atoms": 0.264, "formation_energy_eV_per_atom": -2.004, "structure_is_by_analogy": true}, {"formula": "O2", "share_of_atoms": 0.083}], "energy_above_that_mixture_meV_per_atom": 38}, "structure": {"cell": {"a": 5.367, "c": 5.781}, "sites": [["Ba", "1a", 0, 0, 0], ["Fe", "1d", "1/3", "2/3", 0.5], ["At", "1f", "2/3", "1/3", 0.5], ["O", "6l", 0.3876, 0.0047, 0.6963]], "relaxed_in": "r²SCAN+U (U = 2.5 eV on Fe)", "before_relaxation": {"source": "a guess, made by putting other elements into another crystal's structure, with its cell estimated from like compounds, by learned potentials and a fit to DFT's volumes", "space_group": "P312", "cell": {"a": 5.341, "c": 5.755}, "sites": [["Ba", "1a", 0, 0, 0], ["Fe", "1d", "1/3", "2/3", 0.5], ["At", "1f", "2/3", "1/3", 0.5], ["O", "6l", 0.3889, 0.0113, 0.6851]]}}, "notes_on_the_results": {"notes": ["Through its 6 O, Ba shares corners with 6 Fe and 6 At. Through its 6 O, Fe shares edges with 3 At, and corners with 6 Ba. Through its 6 O, At shares edges with 3 Fe, and corners with 6 Ba.", "The formation energy is relative to bcc Ba, Fe's fitted energy, solid At₂ (a calculated form, as the solid has never been made) and O₂'s fitted energy.", "The relaxed crystal is itself among the listed phases, one built by analogy with a form of BaFeIO₆.", "Occupations of the d shells' natural orbitals, out of 1 for each spin, with U = 2.5 eV on Fe: Fe, majority 1.00 × 2, 0.99 × 3 and minority 0.26 × 2, 0.10 × 2, 0.07.", "Spin–orbit coupling changes the gap by at most a third, and on average narrows the direct gaps by under a third of the least one, so the bands are taken not to be inverted by it."]}, "run_times": {"relaxation_and_ground_state": ["Our DFT code, r²SCAN+U single point, 10 runs: from 24 s (9 atoms, 96 k-points, light settings) to 2.1 min (9 atoms, 81 k-points, spin-polarised) on 4 vCPUs (Intel Xeon), summing to 9.5 min.", "Our DFT code, r²SCAN+U single point (18 atoms, 192 k-points, spin-polarised): 54 s on 16 vCPUs (Intel Xeon).", "Our DFT code, r²SCAN+U relaxation (9 atoms, 81 k-points, spin-polarised, 9 steps): 3.5 min on 4 vCPUs (Intel Xeon).", "Our DFT code, r²SCAN+U relaxation (9 atoms, 150 k-points, spin-polarised, 2 steps): 15 s on 16 vCPUs (Intel Xeon).", "Our DFT code, r²SCAN+U single point with band energies, 3 runs (18 atoms, 192 k-points, spin-polarised): from 64 s (bands at 22 k-points) to 1.8 min (bands at 79 k-points) on 16 vCPUs (Intel Xeon), summing to 3.9 min.", "Our DFT code, r²SCAN+U single point with band energies (18 atoms, 24 k-points, bands at 12 k-points, spin-polarised): 59 s on 4 vCPUs (Intel Xeon).", "Our DFT code, r²SCAN+U+SOC single point with band energies, 2 runs (18 atoms, 24 k-points): 1.7 min (bands at 12 k-points) and 5.5 min (with a search for the band edges over many further k-points) on 16 vCPUs.", "Together these used 4.2 vCPU-hours."]}}